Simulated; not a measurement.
{"formula": "TlYO3", "space_group": "R-3", "property": "spin–orbit splittings at the band edges", "method": {"name": "r²SCAN with spin–orbit coupling", "program": "dft", "known_error": "In our tests on 11 semiconductors with no atom heavier than tellurium, r²SCAN's split-off energies were typically 5% under the measured ones (in Carrier and Wei, arXiv:cond-mat/0403409), while its gaps are usually too narrow, and its spin splittings have had only one test against measurement (Sakano et al., arXiv:1205.3005)."}, "notes": ["The bands, and so the gap, were made self-consistent with spin–orbit coupling, with no atom moved.", "The crystal has an inversion, which with time reversal keeps every level twofold, so no band's spins are split.", "Coordinates of k are in the reciprocal axes of the conventional cell.", "The remaining notes are on the crystal's structure and ground state.", "The gap in r²SCAN is typically 20 to 30% too narrow, by our tests."], "values": {"r²SCAN_gap_without_the_coupling_eV": 2.03, "r²SCAN_gap_with_the_coupling_eV": 2.03, "valence_top_at": "near k = (0.56, −0.44, 0.06)", "conduction_bottom_at": "Γ", "valence_spin_splitting_meV": 0, "valence_spin_splitting_coefficient_α_eV_Å": 0, "conduction_spin_splitting_meV": 0, "conduction_spin_splitting_coefficient_α_eV_Å": 0}, "structure": {"cell": {"a": 5.795, "c": 14.94}, "sites": [["Tl", "6c", 0, 0, 0.1385], ["Y", "6c", 0, 0, 0.3579], ["O", "18f", 0.0002, 0.2942, 0.2511]], "relaxed_in": "r²SCAN", "starting_structure": "a calculated one from the Open Quantum Materials Database"}, "ground_state": {"method": "r²SCAN", "program": "dft", "energy_above_hull_meV_per_atom": 52, "magnetic_order": "none"}, "notes_on_the_results": {"notes": ["Without the coupling, neither edge is a threefold level that lies clear of the other bands, so no split-off energy is given."]}, "run_times": {"this_property": ["r²SCAN+SOC single point with band energies (10 atoms, 4×4×4 k-mesh, with a search for the band edges over many further k-points): 4 s on 16 vCPUs (Intel Xeon)."]}}